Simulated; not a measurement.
{"formula": "AgAuF6", "space_group": "R-3", "property": "Seebeck coefficient against doping and temperature", "of": {"carriers": "electrons"}, "method": {"name": "Boltzmann equation at a constant relaxation time, on HSE06's bands with spin–orbit coupling, as our own script fitted them to its levels and r²SCAN's", "program": "The DFT code and BoltzTraP2 26.3.1", "known_error": "In our tests on 16 doped crystals with gaps under 1 eV in r²SCAN, it missed 66 measured coefficients by 20 μV/K in the median, and nine in ten by under 70."}, "notes": ["BoltzTraP2 interpolated the bands from 596 k-points that symmetry leaves distinct, and misses further points near the edges by about 3 meV.", "Each mass is that of one parabolic band with as many electrons and the same conductivity or Seebeck coefficient. Those are of the electrons alone, and count the undoped crystal's own among them.", "The values without an axis are for grains of all orientations side by side.", "While one sign of carrier conducts, the coefficient depends on how the relaxation time changes with energy, and not on its length. The second set of values has scattering in proportion to the density of states, which in doped crystals missed measurements by more, nearly always falling short, and sometimes had the wrong sign.", "Doping only moves the Fermi level in the static crystal's bands, which is crude at 10²¹ per cm³. Phonon drag and polarons are left out, and whether the crystal can be so doped or so heated isn't calculated.", "The remaining notes are on the crystal's structure and ground state.", "r²SCAN puts Cu's and Ag's filled d levels too high, so such a compound's gap is typically 1 to 2 eV too narrow, and can close."], "caution": "Some of these results are doubtful; see the notes after them.", "values": {"net_doping_per_cm3": [1e+18, 1e+19, 1e+20, 1e+21], "seebeck_coefficient_microvolt_per_K": {"300 K": [-672, -473, -277, -101], "600 K": [-750, -552, -354, -164], "900 K": [-721, -592, -394, -199]}, "seebeck_coefficient_with_scattering_by_density_of_states_microvolt_per_K": {"300 K": [-643, -445, -250, -80], "600 K": [-716, -518, -321, -131], "900 K": [-712, -558, -360, -166]}, "seebeck_coefficient_by_axis_microvolt_per_K": {"a": {"300 K": [-671, -473, -276, -101], "600 K": [-750, -552, -354, -164], "900 K": [-715, -591, -394, -199]}, "c": {"300 K": [-672, -474, -277, -102], "600 K": [-751, -553, -355, -165], "900 K": [-731, -592, -395, -199]}}, "conductivity_over_relaxation_time_1e18_per_ohm_m_s": {"300 K": [0.021, 0.21, 2.1, 22], "600 K": [0.022, 0.22, 2.2, 22], "900 K": [0.023, 0.22, 2.2, 22]}, "conductivity_over_relaxation_time_by_axis_1e18_per_ohm_m_s": {"a": {"300 K": [0.02, 0.2, 2.0, 21], "600 K": [0.02, 0.2, 2.0, 21], "900 K": [0.021, 0.2, 2.0, 20]}, "c": {"300 K": [0.024, 0.24, 2.4, 26], "600 K": [0.025, 0.25, 2.6, 26], "900 K": [0.027, 0.25, 2.5, 25]}}, "undoped_seebeck_coefficient_microvolt_per_K": {"900 K": 189}, "undoped_seebeck_coefficient_with_scattering_by_density_of_states_microvolt_per_K": {"900 K": -25}, "undoped_seebeck_coefficient_by_axis_microvolt_per_K": {"a": {"900 K": 228}, "c": {"900 K": 119}}, "undoped_conductivity_over_relaxation_time_1e18_per_ohm_m_s": {"900 K": 0.0087}, "undoped_conductivity_over_relaxation_time_by_axis_1e18_per_ohm_m_s": {"a": {"900 K": 0.0084}, "c": {"900 K": 0.0092}}, "undoped_carriers_of_each_sign_per_cm3": {"900 K": 1.6e+17}, "fermi_level_above_the_conduction_band_bottom_eV": {"300 K": [-0.14, -0.08, -0.02, 0.09], "600 K": [-0.33, -0.21, -0.09, 0.07], "900 K": [-0.53, -0.36, -0.17, 0.03]}, "conductivity_mass_in_electron_masses": {"300 K": [1.3, 1.3, 1.3, 1.3], "600 K": [1.3, 1.3, 1.3, 1.3], "900 K": [1.3, 1.3, 1.3, 1.3]}, "seebeck_mass_in_electron_masses": {"300 K": [4.0, 4.0, 3.9, 3.6], "600 K": [3.7, 3.7, 3.6, 3.5], "900 K": [3.3, 3.3, 3.3, 3.2]}, "highest_power_factor_over_relaxation_time_1e10_W_per_m_K2_s": {"300 K": 24, "600 K": 61, "900 K": 85}, "doping_at_that_power_factor_per_cm3": {"300 K": 6e+20, "600 K": 1e+21, "900 K": 1e+21}, "seebeck_coefficient_at_that_power_factor_microvolt_per_K": {"300 K": -136, "600 K": -164, "900 K": -199}, "gap_of_these_bands_eV": 1.39}, "structure": {"cell": {"a": 5.664, "c": 14.55}, "sites": [["Ag", "3a", 0, 0, 0], ["Au", "3b", 0, 0, 0.5], ["F", "18f", 0.023, 0.4284, 0.2445]], "relaxed_in": "r²SCAN", "starting_structure": "a calculated one from the Alexandria database"}, "ground_state": {"method": "r²SCAN", "program": "dft", "energy_above_hull_meV_per_atom": 0, "magnetic_order": "none"}, "notes_on_the_results": {"notes": ["The bands are r²SCAN's, corrected by a fit to HSE06's own levels at 41 k-points. Near the edges the fit misses a point that is left out of it by about 7 meV, on average.", "The bands have a gap of 1.39 eV, against a gap of 0.81 eV in r²SCAN with spin–orbit coupling.", "Within 0.3 eV of their bottom, the conduction bands have minima at the zone-boundary point k = (0, 0.5, 1) (3 valleys). Here k is in the reciprocal axes of the conventional cell. Valleys with a barrier of under 15 meV between them count as one.", "The undoped crystal's own electrons and holes change the coefficient by 10 μV/K or more up to 10¹⁸ per cm³ at 900 K, and the second set's often at heavier doping and lower temperature too. Those values hang on the gap, and on giving electrons and holes the same relaxation time.", "The undoped values hang on the gap, and the coefficient above all on the assumption that electrons and holes have the same relaxation time. At 900 K the two sets disagree even in its sign, so the bands alone don't settle it. At 300 and 600 K the gap is too wide for the sums to give them.", "The highest power factor is sought among the dopings of 10¹⁷ to 10²¹ per cm³ that give the coefficient the carriers' own sign, and leave the Fermi level within 0.5 eV of the gap. At 600 and 900 K it is still rising at one of those limits."]}, "run_times": {"this_property": ["r²SCAN+SOC single point with band energies, 8 runs (8 atoms, 5×5×5 k-mesh): from 7 s (bands at 10 k-points) to 20 s (bands at 151 k-points) on 16 vCPUs (AMD EPYC), summing to 1.8 min.", "Gaussian-process model of a hybrid's correction to the bands, 3 runs: 2 s each on 4 vCPUs (Intel Xeon), summing to 6 s.", "HSE06+SOC single point with band energies, 2 runs (8 atoms, 50 k-points, light settings): 66 s (bands at 13 k-points) and 71 s (bands at 18 k-points) on 16 vCPUs (AMD EPYC).", "BoltzTraP2, band interpolation and Boltzmann transport (8 atoms, 4 bands, 596 irreducible k-points): 6 s on 4 vCPUs (Intel Xeon).", "BoltzTraP2, band interpolation and search for valleys (8 atoms, 4 bands, 596 irreducible k-points): 4 s on 4 vCPUs (Intel Xeon).", "Together these used 66 vCPU-minutes."]}}